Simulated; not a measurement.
{"material": "amorphous Ca₀.₅P₀.₅O₁.₅N₀.₁₇ on Ge", "family": "amorphous insulators on silicon, germanium and other cubic channels", "design": {"channel": "Ge", "host": "Ca", "guest": "P", "share": 0.5, "nitrogen": 0.1}, "what": "one cell of amorphous Ca₀.₅P₀.₅O₁.₅N₀.₁₇", "formula": "Ca21N7O63P21", "method": "Quenched from the melt with the learned potential PET-MAD, which also gave the vibrations, and relaxed with its cell in r²SCAN (our DFT code). The gap with vibrations is from one snapshot, so its difference from the gap at rest is noisy. A gap is at Γ. It passes over one filled level for every 20 anions, and up to as many empty ones that are spread over fewer than ten atoms. The optical permittivity is from r²SCAN in VASP.", "check_against_measurements": {"summary": "This method failed its check, against internal photoemission from one group on 12 channels and photoemission from seven groups on silicon. Between channels, a change in the insulator's conduction edge over the channel's valence edge was 0.68 eV off (root mean square), where 0.5 was allowed and predicting no change gives 0.70. A change of insulator was 0.69 eV off for electrons, against 0.64, and 0.87 for holes, against 0.92. Without silica, both were about twice as far off as predicting no change. Against internal photoemission, the conduction edges of insulators other than silica lay 0.5 eV too low on silicon, on average, and 0.5 eV too high on germanium. Barriers for holes were 0.7 eV too high on average, and Al₂O₃'s and HfO₂'s on silicon 0.9 to 2.3 eV too high. Nine of the alloy channels weren't compared, SiGe among them. The channel's gap, which the barrier for electrons subtracts, is unchecked, as are the density, the permittivity and the bonds.", "properties": {}}, "caveats": ["By our own rule, a cell is partly crystallised if its cations' strongest Bragg peak is over half a perfect crystal's. Glassy ones have 0.15 to 0.4 of it, and some lie between.", "The hybrid's gaps of these glasses can miss those of real films by about 2 eV either way. Silica's is 9.9 eV against a measured 8.9 (Afanas'ev and Stesmans, 2000)."], "quench_ps": 14.4, "partly_crystallised": false, "density_g_cm3": 2.751, "optical_permittivity_zz": 2.615, "gap_ev": {"r2scan": 4.892, "hse06": 5.918, "dielectric_dependent_pbe0": 7.952, "dielectric_dependent_pbe0_with_vibrations": 7.605}, "cations": {"Ca": {"anions_around": 6.857, "median_bond_angstrom": 2.423}, "P": {"anions_around": 4.0, "median_bond_angstrom": 1.545}}, "largest_force_left_ev_angstrom": 0.059, "structure_from_learned_potential": {"lattice_angstrom": [[11.72, 0.0, 0.0], [0.0, 11.72, 0.0], [0.0, 0.0, 11.72]], "sites_fractional": [["Ca", 0.2473, 0.6711, 0.4661], ["O", 0.5522, 0.7028, 0.8354], ["P", 0.1838, 0.3939, 0.3538], ["O", 0.8171, 0.1984, 0.727], ["P", 0.3454, 0.2026, 0.3184], ["Ca", 0.8383, 0.3377, 0.027], ["Ca", 0.3283, 0.7857, 0.0837], ["O", 0.8909, 0.0388, 0.5961], ["O", 0.0273, 0.1659, 0.7014], ["N", 0.7218, 0.6483, 0.9605], ["O", 0.8999, 0.251, 0.5441], ["P", 0.5606, 0.023, 0.4991], ["P", 0.6998, 0.1616, 0.7957], ["O", 0.0927, 0.708, 0.595], ["O", 0.2811, 0.0692, 0.7841], ["O", 0.9068, 0.8569, 0.4811], ["O", 0.3656, 0.3153, 0.6275], ["P", 0.9616, 0.4858, 0.8023], ["O", 0.2811, 0.7174, 0.689], ["Ca", 0.41, 0.2247, 0.7998], ["O", 0.6435, 0.1171, 0.4598], ["O", 0.9572, 0.5045, 0.6745], ["Ca", 0.15, 0.0418, 0.2973], ["Ca", 0.4213, 0.4932, 0.0162], ["O", 0.4834, 0.2469, 0.9899], ["O", 0.8474, 0.0339, 0.1131], ["O", 0.4751, 0.0465, 0.8612], ["O", 0.1886, 0.4214, 0.6841], ["O", 0.2541, 0.5773, 0.1097], ["O", 0.2252, 0.9504, 0.1445], ["P", 0.9641, 0.0899, 0.0842], ["P", 0.7826, 0.6522, 0.8333], ["O", 0.3398, 0.5197, 0.5649], ["O", 0.3005, 0.4928, 0.8559], ["O", 0.7848, 0.3033, 0.2095], ["Ca", 0.6082, 0.8805, 0.7493], ["Ca", 0.646, 0.2013, 0.2889], ["O", 0.8919, 0.5524, 0.0726], ["P", 0.1468, 0.7622, 0.7042], ["O", 0.1076, 0.7101, 0.8136], ["N", 0.0425, 0.9916, 0.0219], ["O", 0.04, 0.8913, 0.2213], ["P", 0.9441, 0.981, 0.4802], ["Ca", 0.5016, 0.5577, 0.7172], ["O", 0.6248, 0.8483, 0.9688], ["O", 0.6761, 0.3693, 0.4101], ["Ca", 0.4397, 0.0541, 0.0612], ["Ca", 0.1084, 0.1236, 0.8689], ["P", 0.8037, 0.6477, 0.0814], ["P", 0.2839, 0.408, 0.5905], ["O", 0.0625, 0.3625, 0.338], ["Ca", 0.915, 0.2442, 0.3346], ["N", 0.4062, 0.8987, 0.7224], ["O", 0.2782, 0.1392, 0.4103], ["P", 0.3686, 0.9766, 0.8266], ["P", 0.9163, 0.1652, 0.6386], ["Ca", 0.8978, 0.6813, 0.587], ["O", 0.3283, 0.9168, 0.9345], ["Ca", 0.5357, 0.2653, 0.5368], ["O", 0.337, 0.6878, 0.2764], ["O", 0.4625, 0.8837, 0.1927], ["O", 0.2103, 0.3653, 0.4866], ["O", 0.5927, 0.0487, 0.1939], ["O", 0.5322, 0.3938, 0.8491], ["N", 0.2192, 0.5201, 0.3261], ["O", 0.7212, 0.6278, 0.1797], ["O", 0.6179, 0.929, 0.5633], ["O", 0.458, 0.0789, 0.5568], ["N", 0.5014, 0.6726, 0.0508], ["O", 0.8739, 0.3982, 0.8383], ["O", 0.7297, 0.5758, 0.7446], ["O", 0.13, 0.7882, 0.0527], ["O", 0.325, 0.8431, 0.5245], ["O", 0.4791, 0.7221, 0.615], ["P", 0.1075, 0.903, 0.1079], ["O", 0.4201, 0.4989, 0.2159], ["O", 0.7194, 0.0361, 0.8199], ["P", 0.5854, 0.7221, 0.9614], ["P", 0.5583, 0.941, 0.2584], ["O", 0.1487, 0.8906, 0.698], ["O", 0.7969, 0.7746, 0.7901], ["O", 0.6071, 0.196, 0.7111], ["P", 0.3086, 0.5667, 0.2303], ["O", 0.8899, 0.0445, 0.3796], ["O", 0.7813, 0.5353, 0.5038], ["O", 0.6011, 0.5666, 0.387], ["O", 0.2209, 0.294, 0.8549], ["O", 0.0728, 0.0031, 0.4804], ["O", 0.6566, 0.8587, 0.2785], ["O", 0.5062, 0.9731, 0.3798], ["Ca", 0.8061, 0.9156, 0.9588], ["Ca", 0.6633, 0.451, 0.2237], ["O", 0.8572, 0.7674, 0.0882], ["O", 0.5994, 0.456, 0.5815], ["P", 0.5855, 0.3185, 0.9452], ["N", 0.0796, 0.4655, 0.8655], ["Ca", 0.7871, 0.3999, 0.6588], ["O", 0.9528, 0.1825, 0.9911], ["Ca", 0.0763, 0.625, 0.9921], ["Ca", 0.8501, 0.8898, 0.2554], ["P", 0.3788, 0.7995, 0.6363], ["Ca", 0.5417, 0.6937, 0.2498], ["N", 0.693, 0.2409, 0.9067], ["O", 0.9118, 0.6076, 0.8553], ["O", 0.0184, 0.1417, 0.1925], ["O", 0.2646, 0.3116, 0.2858], ["Ca", 0.2542, 0.0213, 0.5828], ["O", 0.6257, 0.3987, 0.041], ["O", 0.3478, 0.138, 0.2079], ["P", 0.2001, 0.4184, 0.823], ["P", 0.6635, 0.4885, 0.469], ["O", 0.4594, 0.2522, 0.3548]]}, "structure_after_r2scan": {"lattice_angstrom": [[11.223, 0.129, 0.538], [0.129, 11.896, 0.306], [0.538, 0.306, 11.78]], "sites_fractional": [["Ca", 0.2476, 0.6723, 0.479], ["O", 0.5341, 0.6993, 0.8408], ["P", 0.1718, 0.3851, 0.3724], ["O", 0.8625, 0.174, 0.7701], ["P", 0.3591, 0.2141, 0.3139], ["Ca", 0.8291, 0.352, 0.027], ["Ca", 0.312, 0.7858, 0.0915], ["O", 0.9138, 0.0338, 0.6187], ["O", 0.0644, 0.1689, 0.6725], ["N", 0.7066, 0.6384, 0.9553], ["O", 0.8835, 0.2437, 0.5661], ["P", 0.6032, 0.0365, 0.4403], ["P", 0.7197, 0.1544, 0.815], ["O", 0.0969, 0.7168, 0.6185], ["O", 0.2792, 0.0722, 0.7789], ["O", 0.9166, 0.8629, 0.5002], ["O", 0.3858, 0.3095, 0.6148], ["P", 0.9662, 0.4871, 0.7972], ["O", 0.295, 0.7202, 0.6923], ["Ca", 0.4155, 0.2223, 0.7914], ["O", 0.6827, 0.1364, 0.3944], ["O", 0.9714, 0.5025, 0.6683], ["Ca", 0.1384, 0.0609, 0.3037], ["Ca", 0.4096, 0.4942, 0.0251], ["O", 0.4615, 0.2289, 0.9761], ["O", 0.8214, 0.0602, 0.1505], ["O", 0.4758, 0.0383, 0.8469], ["O", 0.2015, 0.414, 0.6903], ["O", 0.2357, 0.5773, 0.1245], ["O", 0.212, 0.9668, 0.1403], ["P", 0.9469, 0.1056, 0.1008], ["P", 0.7707, 0.6447, 0.824], ["O", 0.3468, 0.5139, 0.5502], ["O", 0.3128, 0.4818, 0.8524], ["O", 0.7633, 0.3066, 0.2038], ["Ca", 0.617, 0.887, 0.7626], ["Ca", 0.637, 0.1772, 0.1961], ["O", 0.8811, 0.538, 0.0592], ["P", 0.1544, 0.7696, 0.7174], ["O", 0.1141, 0.7216, 0.8333], ["N", 0.0175, 0.0002, 0.0363], ["O", 0.0208, 0.9058, 0.2405], ["P", 0.9694, 0.9789, 0.5013], ["Ca", 0.5014, 0.5587, 0.7227], ["O", 0.611, 0.8377, 0.9613], ["O", 0.7147, 0.3879, 0.4169], ["Ca", 0.3972, 0.0514, 0.0481], ["Ca", 0.09, 0.1303, 0.8639], ["P", 0.7877, 0.6329, 0.072], ["P", 0.296, 0.4012, 0.5855], ["O", 0.0508, 0.339, 0.3716], ["Ca", 0.8704, 0.2518, 0.3492], ["N", 0.4142, 0.9058, 0.7066], ["O", 0.2938, 0.139, 0.4064], ["P", 0.3657, 0.9744, 0.8157], ["P", 0.9364, 0.1611, 0.6488], ["Ca", 0.8995, 0.6845, 0.5939], ["O", 0.3174, 0.9103, 0.9245], ["Ca", 0.572, 0.2644, 0.5172], ["O", 0.3111, 0.6853, 0.2825], ["O", 0.4401, 0.8772, 0.2069], ["O", 0.2152, 0.3543, 0.4973], ["O", 0.585, 0.0168, 0.1147], ["O", 0.5416, 0.387, 0.8512], ["N", 0.1928, 0.5149, 0.3446], ["O", 0.6974, 0.606, 0.1725], ["O", 0.6728, 0.9322, 0.4694], ["O", 0.5066, 0.0777, 0.5269], ["N", 0.4809, 0.67, 0.0609], ["O", 0.876, 0.3968, 0.8356], ["O", 0.7195, 0.5638, 0.7483], ["O", 0.1129, 0.7996, 0.0733], ["O", 0.3484, 0.8396, 0.5174], ["O", 0.5087, 0.7282, 0.6159], ["P", 0.0885, 0.9151, 0.1208], ["O", 0.4075, 0.502, 0.2275], ["O", 0.7231, 0.0285, 0.8431], ["P", 0.5686, 0.7149, 0.9618], ["P", 0.5555, 0.9354, 0.2179], ["O", 0.1576, 0.8955, 0.7051], ["O", 0.7837, 0.7609, 0.7645], ["O", 0.6498, 0.1981, 0.7156], ["P", 0.2862, 0.566, 0.2427], ["O", 0.9269, 0.0564, 0.4053], ["O", 0.7846, 0.5617, 0.5059], ["O", 0.5959, 0.5656, 0.3957], ["O", 0.2168, 0.2915, 0.8651], ["O", 0.1047, 0.982, 0.4899], ["O", 0.6598, 0.8543, 0.2345], ["O", 0.5358, 0.0134, 0.3247], ["Ca", 0.7691, 0.9275, 0.0178], ["Ca", 0.6175, 0.4323, 0.2465], ["O", 0.8498, 0.7459, 0.0697], ["O", 0.6056, 0.4523, 0.5869], ["P", 0.5717, 0.3042, 0.9497], ["N", 0.0813, 0.4763, 0.8665], ["Ca", 0.7885, 0.3982, 0.6659], ["O", 0.9402, 0.1936, 0.0016], ["Ca", 0.0551, 0.6415, 0.0007], ["Ca", 0.8296, 0.9157, 0.3196], ["P", 0.3983, 0.8015, 0.6302], ["Ca", 0.5274, 0.6889, 0.254], ["N", 0.693, 0.229, 0.9248], ["O", 0.9064, 0.6065, 0.8403], ["O", 0.0087, 0.1557, 0.1964], ["O", 0.2634, 0.3157, 0.2904], ["Ca", 0.2708, 0.0224, 0.5787], ["O", 0.5871, 0.3704, 0.0569], ["O", 0.3748, 0.1581, 0.2017], ["P", 0.205, 0.4157, 0.8275], ["P", 0.6758, 0.5004, 0.4742], ["O", 0.4747, 0.2686, 0.3413]]}, "run_times": ["r²SCAN and HSE06 on the channel's crystal in our DFT code (8 atoms): 44 s on 16 vCPUs (Intel Xeon).", "melt, quench and vibrations of the glass with PET-MAD, 6 runs (112 atoms): 1,315 to 1,462 s each on 4 vCPUs (Intel Xeon).", "r²SCAN relaxation of the glass in our DFT code, 6 runs (112 atoms): 296 to 621 s each on 16 vCPUs (AMD EPYC, Intel Xeon).", "levels of the glass in our DFT code, once with HSE06 and twice with dielectric-dependent PBE0, 6 runs (112 atoms): 212 to 486 s each on 16 vCPUs (AMD EPYC).", "melt and quench of the insulator on the channel with PET-MAD, 10 runs (242 atoms): 621 to 2,629 s each on 16 vCPUs (AMD EPYC, Intel Xeon).", "r²SCAN relaxation of the stack in our DFT code, 10 runs (242 atoms): 338 to 1,122 s each on 16 vCPUs (AMD EPYC, Intel Xeon)."]}